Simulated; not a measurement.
{"formula": "C4H10N10O8P2Zn3", "space_group": "C2/c", "property": "orbital make-up of the electronic states", "method": {"name": "r²SCAN+rVV10, with Löwdin's projections of the states", "program": "our DFT code", "known_error": "In our tests on 61 crystals, our DFT code and VASP agreed within 0.05 eV on a centre and 1 point on a share nine times in ten, but another choice of orbitals often changes a share by 10 to 60% of itself, and typically moves a centre by 0.1 eV, or by 0.3 for an early metal's d and 0.7 for a metal's p."}, "notes": ["Our DFT code projects the states on free atoms' orbitals, made orthogonal by Löwdin's method, and our own script averages over energy, so counts and shares are approximate.", "A shell's centre is the mean energy of the middle 80% of its filled states, over all its element's atoms, and its marks are the means around their 10% and 90% points. Its count includes its share of the bonds, so a formally empty shell has one too.", "In our tests against measurement (in arXiv:1505.05245 and arXiv:2007.11150), r²SCAN put the d states of Zn and Cd 1.6 to 3.2 eV too high.", "Energies are from the valence-band top, and states are counted down to −12 eV, or −17 for Zn 3d. A shell may have gaps between its marks, so its centre is a mean and needn't be a level. Weight in a distant band can pull a mark far out, and the centre too.", "The shares of the highest filled and the lowest empty state are means over any states that are degenerate with them. Those within 0.3 eV can differ, since a flatter band nearby can outweigh that state.", "The remaining notes are on the crystal's structure and ground state.", "The gap in r²SCAN+rVV10 is typically 20 to 30% too narrow, by our tests."], "caution": "Some of these results are doubtful; see the notes after them.", "structure": {"cell": {"a": 18.844, "b": 5.127, "c": 16.147, "beta": 114.19}, "sites": [["Zn", "4e", 0, 0.225, 0.25], ["Zn", "8f", 0.1819, 0.4331, 0.0342], ["C", "8f", 0.0746, 0.3584, 0.1273], ["C", "8f", 0.1473, 0.3108, 0.6852], ["P", "8f", 0.1462, 0.0724, 0.4166], ["O", "8f", 0.0669, 0.0207, 0.8423], ["O", "8f", 0.1426, 0.3687, 0.4248], ["O", "8f", 0.1597, 0.0606, 0.0081], ["O", "8f", 0.2099, 0.0107, 0.8854], ["N", "8f", 0.0403, 0.1584, 0.0716], ["N", "8f", 0.0583, 0.4298, 0.1963], ["N", "8f", 0.1053, 0.3568, 0.7328], ["N", "8f", 0.1294, 0.4877, 0.6177], ["N", "8f", 0.202, 0.8742, 0.2037], ["H", "8f", 0.008, 0.0386, 0.0924], ["H", "8f", 0.0734, 0.0735, 0.0425], ["H", "8f", 0.0978, 0.2455, 0.7819], ["H", "8f", 0.2076, -0.001, 0.7542], ["H", "8f", 0.2131, 0.0627, 0.6506]], "relaxed_in": "r²SCAN+rVV10", "starting_structure": "a measured one from the Crystallography Open Database"}, "values": {"filled_shells": {"Zn 3d": {"electrons_per_atom": 9.9, "centre_eV": -4.93, "lower_mark_eV": -6.4, "upper_mark_eV": -2.8}, "C 2p": {"electrons_per_atom": 1.9, "centre_eV": -6.89, "lower_mark_eV": -11.1, "upper_mark_eV": -3.1}, "P 3p": {"electrons_per_atom": 1.1, "centre_eV": -5.64, "lower_mark_eV": -6.9, "upper_mark_eV": -3.1}, "O 2p": {"electrons_per_atom": 5.1, "centre_eV": -3.46, "lower_mark_eV": -7.1, "upper_mark_eV": -1.1}, "N 2p": {"electrons_per_atom": 3.9, "centre_eV": -5.75, "lower_mark_eV": -10.7, "upper_mark_eV": -1.0}, "H 1s": {"electrons_per_atom": 0.5, "centre_eV": -8.29, "lower_mark_eV": -11.1, "upper_mark_eV": -6.1}}, "shares_within_0.3_eV_of_the_valence_band_top_percent": {"N 2p": 84, "C 2p": 8, "O 2p": 4, "Zn 3d": 1, "the rest": 3}, "shares_within_0.3_eV_of_the_conduction_band_bottom_percent": {"H 1s": 13, "N 2p": 7, "C 2p": 5, "O 2p": 4, "the rest": 71}, "shares_of_the_highest_filled_state_percent": {"N 2p": 85, "C 2p": 7, "O 2p": 4, "Zn 3d": 1, "the rest": 2}, "shares_of_the_lowest_empty_state_percent": {"H 1s": 15, "N 2p": 4, "O 2p": 3, "C 2p": 1, "the rest": 78}}, "ground_state": {"method": "r²SCAN+rVV10", "program": "our DFT code", "energy_above_hull_meV_per_atom": 44, "magnetic_order": "none"}, "notes_on_the_results": {"notes": ["What a shell has below the lowest energy that is counted, as in the 2s bands of N, O and F, is left out, so its count can be short. That limit may run through a band here, so the marks and centres of C 2p, N 2p and H 1s may depend on it.", "The rest of the states lies in shells that aren't named, such as most elements' outer s, or in no orbital, as between the atoms. At the conduction-band bottom it is so large that the named shells are a poor description. Most metals' empty p shells aren't projected on, so their neighbours' counts and shares take in part of that weight."]}, "run_times": {"this_property": ["Our DFT code, r²SCAN+rVV10 single point with density of states (74 atoms, 5×5×5 k-mesh, 12×12×12 k-mesh for the density of states): 15 min on 16 vCPUs (AMD EPYC)."]}}